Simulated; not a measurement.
{"formula": "LuPtGa", "space_group": "Pnma", "property": "Bader charges", "method": {"name": "r²SCAN, with Bader's analysis of the density", "program": "our DFT code", "known_error": "In our tests on over 100 crystals, our DFT code's and VASP's mean charges of an element differed by 0.01 e in the median, and by about 0.3 e at most, in perchlorates, where our DFT code's match a calculation with all the electrons."}, "notes": ["A Bader charge is not an oxidation state: in a salt it's usually smaller, and in an alloy it also counts how the atoms share the space.", "Our own script averages the atoms' charges, and gives any maximum of the density on a bond between two like atoms of a non-metal or metalloid to those atoms.", "Electrons between the atoms, as in an electride, count as an atom's unless the density has a maximum there.", "The values leave out spin–orbit coupling."], "caution": "The crystal's structure or ground state is in some doubt; see the notes after the results.", "structure": {"cell": {"a": 6.717, "b": 4.372, "c": 7.577}, "sites": [["Lu", "4c", 0.0124, 0.25, 0.2006], ["Pt", "4c", 0.2745, 0.25, 0.9032], ["Ga", "4c", 0.176, 0.25, 0.5761]], "relaxed_in": "r²SCAN", "starting_structure": "a calculated one from the Materials Project"}, "values": {"mean_charges_e": {"Lu": 1.72, "Pt": -1.84, "Ga": 0.12}, "mean_basin_volumes_Å3": {"Lu": 14.2, "Pt": 26.1, "Ga": 15.3}}, "ground_state": {"method": "r²SCAN", "program": "our DFT code", "energy_above_hull_meV_per_atom": 0, "magnetic_order": "none"}, "notes_on_the_results": {"notes": ["The remaining notes are on the crystal's structure and ground state.", "Learned potentials relaxed some other structures of this formula and put them higher, and DFT didn't calculate them, so one may still be lower."]}, "run_times": {"this_property": ["Our DFT code, r²SCAN single point with Bader charges (12 atoms, 400 k-points): 19 s on 16 vCPUs (AMD EPYC)."]}}